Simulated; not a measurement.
{"formula": "K6CuSi2O8", "space_group": "P-1", "property": "magnetic ordering temperature, exchange couplings and magnons", "method": {"name": "r²SCAN+U (U = 3 eV on Cu) fit to collinear orders' energies, with a classical Monte Carlo", "program": "The DFT code and UppASD 6.0.2", "known_error": "Our tests had too few crystals with such spins to give its error."}, "notes": ["The couplings are from the energies of collinear orders, with the relaxed crystal held. 14 runs were made, in cells of up to 34 atoms. The k-meshes have 18 to 27 points.", "The magnons are from linear spin-wave theory without anisotropy.", "Without a U, this fit gave KCuF₃ five times its measured temperature, so with spins on Cu its temperatures may be far too high.", "The Curie–Weiss temperature is much rougher than an ordering temperature, and can have the wrong sign where couplings compete.", "A coupling's neighbours are the number of such pairs that an atom of its first site has, on average.", "With the same couplings, quantum spins S would have mean-field and Curie–Weiss temperatures (S + 1)/S times as large as these classical ones.", "With a U the couplings and magnons may still be too strong. Classical spins order too low, which can hide that in the temperature.", "The remaining notes are on the crystal's structure and ground state.", "In our tests on ten oxides and oxychlorides of divalent Cu, the gap in r²SCAN with a U missed measured ones by 0.4 eV on average, and was from 1.0 too narrow to 0.4 too wide.", "r²SCAN+U can choose the wrong magnetic order, or give one to a crystal that really has none."], "caution": "Some of these results are doubtful; see the notes after them.", "values": {"neel_temperature_K": 2.4, "mean_field_temperature_K": 5.2, "curie_weiss_temperature_K": -5.2, "model_keeps_the_order": true, "magnon_bandwidth_meV": 2.7, "fastest_magnon_speed_km_per_s": 2.6, "slowest_magnon_speed_km_per_s": 0.14, "mean_spins_with_what_they_induce_μB": {"Cu": 1.0}, "chief_couplings": [{"pair": "Cu–Cu", "distance_Å": 6.67, "neighbours": 2, "spins": "parallel", "J_meV": 0.0}, {"pair": "Cu–Cu", "distance_Å": 7.37, "neighbours": 2, "spins": "opposed", "J_meV": -0.49}, {"pair": "Cu–Cu", "distance_Å": 7.5, "neighbours": 2, "spins": "opposed", "J_meV": -0.18}]}, "structure": {"cell": {"a": 6.169, "b": 6.67, "c": 7.504, "alpha": 83.25, "beta": 87.46, "gamma": 69.92}, "sites": [["K", "2i", 0.1994, 0.1953, 0.5254], ["K", "2i", 0.2738, 0.3139, 0.0602], ["K", "2i", 0.3465, 0.6704, 0.3346], ["Cu", "1a", 0, 0, 0], ["Si", "2i", 0.2186, 0.7396, 0.7686], ["O", "2i", 0.0191, 0.0426, 0.2528], ["O", "2i", 0.1677, 0.5313, 0.7149], ["O", "2i", 0.2547, 0.7288, 0.9893], ["O", "2i", 0.4362, 0.7753, 0.6577]], "relaxed_in": "r²SCAN+U (U = 3 eV on Cu)", "starting_structure": "a calculated one from the Materials Project"}, "ground_state": {"method": "r²SCAN+U", "program": "dft", "energy_above_hull_meV_per_atom": 0, "magnetic_order": "antiferromagnetic"}, "notes_on_the_results": {"notes": ["They are fitted to E = −Σ J e·e over pairs of unit vectors, so a positive J favours parallel spins. There are 4 couplings, out to 7.5 Å, which take in those of longer bonds. Of the couplings, 1 is too small to tell from none, and taken as none. The fit misses the energies by 0.00 meV per spin, where those energies span 1.4 meV per spin.", "All of one atom's couplings add up to: Cu +1.35 meV. In such a sum each counts as positive where it favours this order. In the model, parallel spins lie 1.3 meV per spin above this order, with the structure held.", "In the model this order is stable against every small turn, so no spiral, canting or other order lies lower.", "In one direction its order has next to no stiffness, since its layers or chains are hardly coupled or since couplings cancel, and a lone layer or chain of such spins never quite orders. So the Monte Carlo's figure is only an estimate: the temperature at which the order spreads across the finite sample that was simulated, or across one of its layers. Whether and where the real crystal orders would depend on its anisotropy and on quantum fluctuations, which are left out."]}, "run_times": {"this_property": ["r²SCAN+U single point, 14 runs (34 atoms, spin-polarised): from 15 s to 27 s (both of those: 18 k-points) on 16 vCPUs (AMD EPYC), summing to 4.5 min.", "UppASD, classical Heisenberg Monte Carlo temperature scan with the model's ground state and spin waves (2 spins and 6 couplings per cell, supercells of some thousands of spins): 40 s on 16 vCPUs (AMD EPYC).", "Together these used 82 vCPU-minutes."]}}